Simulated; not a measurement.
{"series": "Core levels of the products of the adsorption of AlMe2Cl on the bare (100) faces of group IV", "what_changes": "the crystal", "about": "These values are gathered from the members' own records, and the series may have further members that aren't given here. A pair of members is compared in the methods that have both. The methods disagree on it if two put it in opposite orders, each by more than any stated margin, and it's otherwise too close to tell if one is within that margin. Signs are counted likewise. A percentage is null where the mean size is within the margin. Agreement between methods doesn't show that they're right.", "quantities": [{"quantity": "Al 2p3/2 binding energy from the clean face's vacuum level, in eV", "methods_and_checks": ["Plane-wave PAW DFT in VASP 6.6.1, as the difference of total energies with and without a core hole, corrected on a surface for the hole's periodic images. Each functional takes the same structure, which r²SCAN+rVV10 in our DFT code relaxed, mostly from a learned potential's proposal. Each element's binding energies are tied to one measured line, so the functionals' agreement on their size shows little, and it's their changes between members that test them. The runs have a frozen core, and on our test molecules r²SCAN's 2p shifts of Al, Si, P and S were on average 6 to 7% larger than all-electron PySCF's, by up to 0.6 eV, and some metals' were off by as large a share or more. A small shift whose initial- and final-state parts nearly cancel can be off by a larger one. A member with unlike atoms of an element gives the sort that its note names. Unless the quantity names an element, that atom can be of another element from one member to the next, as the one that binds comes first. Outside metals each face has its own zero, its vacuum level, so a change of binding energy between faces includes that of their potentials, and spectra wouldn't show it as it stands. Members can differ in their site and coverage, and their own records have the known errors."], "members": [{"member": "bare diamond(100), with symmetric dimers (2×1)", "note": "2p3/2 of Al in CH2AlCl, bonded to C and Cl, and to C of the surface; its sort is unchecked against measurements", "r²SCAN": 79.82, "HSE06": 79.84, "PBEsol": 79.65}, {"member": "bare Si(100), with buckled dimers (p(2×2))", "note": "2p3/2 of Al in CH3AlCl, bonded to C and Cl, and to 2 Si of the surface; its sort is unchecked against measurements", "r²SCAN": 77.87, "HSE06": 77.83, "PBEsol": 77.8}, {"member": "bare Si₀.₅Ge₀.₅(100), with buckled dimers (p(2×2))", "note": "2p3/2 of Al in CH3AlCl, bonded to C and Cl, and to Ge of the surface; its sort is unchecked against measurements", "r²SCAN": 79.24, "HSE06": 79.25, "PBEsol": 79.02}, {"member": "bare Ge(100), with buckled dimers (p(2×2))", "note": "2p3/2 of Al in CH3AlCl, bonded to C and Cl, and to 2 Ge of the surface; its sort is unchecked against measurements", "r²SCAN": 77.79, "HSE06": 77.71, "PBEsol": 77.69}], "agreement": {"margin": 0.1, "all methods": {"on_each_member's_sign": {"agree": 4, "disagree": 0}, "on_each_pair's_order": {"agree": 5, "disagree": 0, "too_close_to_tell": 1}}, "HSE06 against r²SCAN": {"on_each_member's_sign": {"agree": 4, "disagree": 0}, "on_each_pair's_order": {"agree": 5, "disagree": 0, "too_close_to_tell": 1}, "mean_difference": -0.0225, "mean_absolute_difference_as_percent_of_the_mean_size": 0.0, "mean_absolute_difference_in_changes_between_members_as_percent_of_their_mean_size": 4.7}, "PBEsol against r²SCAN": {"on_each_member's_sign": {"agree": 4, "disagree": 0}, "on_each_pair's_order": {"agree": 5, "disagree": 0, "too_close_to_tell": 1}, "mean_difference": -0.14, "mean_absolute_difference_as_percent_of_the_mean_size": 0.2, "mean_absolute_difference_in_changes_between_members_as_percent_of_their_mean_size": 7.0}}}, {"quantity": "shift from free AlMe2Cl's Al bonded to 2 C and Cl, in eV", "methods_and_checks": ["Plane-wave PAW DFT in VASP 6.6.1, as the difference of total energies with and without a core hole, corrected on a surface for the hole's periodic images. Each functional takes the same structure, which r²SCAN+rVV10 in our DFT code relaxed, mostly from a learned potential's proposal. Each element's binding energies are tied to one measured line, so the functionals' agreement on their size shows little, and it's their changes between members that test them. The runs have a frozen core, and on our test molecules r²SCAN's 2p shifts of Al, Si, P and S were on average 6 to 7% larger than all-electron PySCF's, by up to 0.6 eV, and some metals' were off by as large a share or more. A small shift whose initial- and final-state parts nearly cancel can be off by a larger one. A member with unlike atoms of an element gives the sort that its note names. Unless the quantity names an element, that atom can be of another element from one member to the next, as the one that binds comes first. Outside metals each face has its own zero, its vacuum level, so a change of binding energy between faces includes that of their potentials, and spectra wouldn't show it as it stands. Members can differ in their site and coverage, and their own records have the known errors."], "members": [{"member": "bare diamond(100), with symmetric dimers (2×1)", "note": "2p3/2 of Al in CH2AlCl, bonded to C and Cl, and to C of the surface; counted from free AlMe2Cl's Al bonded to 2 C and Cl; its sort is unchecked against measurements", "r²SCAN": -0.63, "HSE06": -0.6, "PBEsol": -0.72}, {"member": "bare Si(100), with buckled dimers (p(2×2))", "note": "2p3/2 of Al in CH3AlCl, bonded to C and Cl, and to 2 Si of the surface; counted from free AlMe2Cl's Al bonded to 2 C and Cl; its sort is unchecked against measurements", "r²SCAN": -2.58, "HSE06": -2.61, "PBEsol": -2.57}, {"member": "bare Si₀.₅Ge₀.₅(100), with buckled dimers (p(2×2))", "note": "2p3/2 of Al in CH3AlCl, bonded to C and Cl, and to Ge of the surface; counted from free AlMe2Cl's Al bonded to 2 C and Cl; its sort is unchecked against measurements", "r²SCAN": -1.22, "HSE06": -1.18, "PBEsol": -1.35}, {"member": "bare Ge(100), with buckled dimers (p(2×2))", "note": "2p3/2 of Al in CH3AlCl, bonded to C and Cl, and to 2 Ge of the surface; counted from free AlMe2Cl's Al bonded to 2 C and Cl; its sort is unchecked against measurements", "r²SCAN": -2.67, "HSE06": -2.72, "PBEsol": -2.68}], "agreement": {"margin": 0.1, "all methods": {"on_each_member's_sign": {"agree": 4, "disagree": 0}, "on_each_pair's_order": {"agree": 5, "disagree": 0, "too_close_to_tell": 1}}, "HSE06 against r²SCAN": {"on_each_member's_sign": {"agree": 4, "disagree": 0}, "on_each_pair's_order": {"agree": 5, "disagree": 0, "too_close_to_tell": 1}, "mean_difference": -0.0025, "mean_absolute_difference_as_percent_of_the_mean_size": 2.1, "mean_absolute_difference_in_changes_between_members_as_percent_of_their_mean_size": 4.4}, "PBEsol against r²SCAN": {"on_each_member's_sign": {"agree": 4, "disagree": 0}, "on_each_pair's_order": {"agree": 5, "disagree": 0, "too_close_to_tell": 1}, "mean_difference": -0.055, "mean_absolute_difference_as_percent_of_the_mean_size": 3.4, "mean_absolute_difference_in_changes_between_members_as_percent_of_their_mean_size": 6.7}}}, {"quantity": "C 1s binding energy from the clean face's vacuum level, in eV", "methods_and_checks": ["Plane-wave PAW DFT in VASP 6.6.1, as the difference of total energies with and without a core hole, corrected on a surface for the hole's periodic images. Each functional takes the same structure, which r²SCAN+rVV10 in our DFT code relaxed, mostly from a learned potential's proposal. Each element's binding energies are tied to one measured line, so the functionals' agreement on their size shows little, and it's their changes between members that test them. The runs have a frozen core, and on our test molecules r²SCAN's 2p shifts of Al, Si, P and S were on average 6 to 7% larger than all-electron PySCF's, by up to 0.6 eV, and some metals' were off by as large a share or more. A small shift whose initial- and final-state parts nearly cancel can be off by a larger one. A member with unlike atoms of an element gives the sort that its note names. Unless the quantity names an element, that atom can be of another element from one member to the next, as the one that binds comes first. Outside metals each face has its own zero, its vacuum level, so a change of binding energy between faces includes that of their potentials, and spectra wouldn't show it as it stands. Members can differ in their site and coverage, and their own records have the known errors."], "members": [{"member": "bare diamond(100), with symmetric dimers (2×1)", "note": "1s of C in CH2AlCl, bonded to 2 H and Al, and to C of the surface; its sort is unchecked against measurements", "r²SCAN": 289.31, "HSE06": 289.35, "PBEsol": 289.38}, {"member": "bare Si(100), with buckled dimers (p(2×2))", "note": "1s of C in CH3, bonded to 3 H, and to Si of the surface; its sort is unchecked against measurements", "r²SCAN": 288.72, "HSE06": 288.71, "PBEsol": 288.71}, {"member": "bare Si₀.₅Ge₀.₅(100), with buckled dimers (p(2×2))", "note": "1s of C in CH3, bonded to 3 H, and to Si of the surface; its sort is unchecked against measurements", "r²SCAN": 288.84, "HSE06": 288.82, "PBEsol": 288.83}, {"member": "bare Ge(100), with buckled dimers (p(2×2))", "note": "1s of C in CH3, bonded to 3 H, and to Ge of the surface; its sort is unchecked against measurements", "r²SCAN": 288.43, "HSE06": 288.41, "PBEsol": 288.43}], "agreement": {"margin": 0.1, "all methods": {"on_each_member's_sign": {"agree": 4, "disagree": 0}, "on_each_pair's_order": {"agree": 6, "disagree": 0}}, "HSE06 against r²SCAN": {"on_each_member's_sign": {"agree": 4, "disagree": 0}, "on_each_pair's_order": {"agree": 6, "disagree": 0}, "mean_difference": -0.0025, "mean_absolute_difference_as_percent_of_the_mean_size": 0.0, "mean_absolute_difference_in_changes_between_members_as_percent_of_their_mean_size": 6.9}, "PBEsol against r²SCAN": {"on_each_member's_sign": {"agree": 4, "disagree": 0}, "on_each_pair's_order": {"agree": 6, "disagree": 0}, "mean_difference": 0.0125, "mean_absolute_difference_as_percent_of_the_mean_size": 0.0, "mean_absolute_difference_in_changes_between_members_as_percent_of_their_mean_size": 9.1}}}, {"quantity": "shift from free AlMe2Cl's C bonded to 3 H and Al, in eV", "methods_and_checks": ["Plane-wave PAW DFT in VASP 6.6.1, as the difference of total energies with and without a core hole, corrected on a surface for the hole's periodic images. Each functional takes the same structure, which r²SCAN+rVV10 in our DFT code relaxed, mostly from a learned potential's proposal. Each element's binding energies are tied to one measured line, so the functionals' agreement on their size shows little, and it's their changes between members that test them. The runs have a frozen core, and on our test molecules r²SCAN's 2p shifts of Al, Si, P and S were on average 6 to 7% larger than all-electron PySCF's, by up to 0.6 eV, and some metals' were off by as large a share or more. A small shift whose initial- and final-state parts nearly cancel can be off by a larger one. A member with unlike atoms of an element gives the sort that its note names. Unless the quantity names an element, that atom can be of another element from one member to the next, as the one that binds comes first. Outside metals each face has its own zero, its vacuum level, so a change of binding energy between faces includes that of their potentials, and spectra wouldn't show it as it stands. Members can differ in their site and coverage, and their own records have the known errors."], "members": [{"member": "bare diamond(100), with symmetric dimers (2×1)", "note": "1s of C in CH2AlCl, bonded to 2 H and Al, and to C of the surface; counted from free AlMe2Cl's C bonded to 3 H and Al; its sort is unchecked against measurements", "r²SCAN": -0.6, "HSE06": -0.59, "PBEsol": -0.61}, {"member": "bare Si(100), with buckled dimers (p(2×2))", "note": "1s of C in CH3, bonded to 3 H, and to Si of the surface; counted from free AlMe2Cl's C bonded to 3 H and Al; its sort is unchecked against measurements", "r²SCAN": -1.19, "HSE06": -1.23, "PBEsol": -1.28}, {"member": "bare Si₀.₅Ge₀.₅(100), with buckled dimers (p(2×2))", "note": "1s of C in CH3, bonded to 3 H, and to Si of the surface; counted from free AlMe2Cl's C bonded to 3 H and Al; its sort is unchecked against measurements", "r²SCAN": -1.06, "HSE06": -1.12, "PBEsol": -1.17}, {"member": "bare Ge(100), with buckled dimers (p(2×2))", "note": "1s of C in CH3, bonded to 3 H, and to Ge of the surface; counted from free AlMe2Cl's C bonded to 3 H and Al; its sort is unchecked against measurements", "r²SCAN": -1.48, "HSE06": -1.53, "PBEsol": -1.56}], "agreement": {"margin": 0.1, "all methods": {"on_each_member's_sign": {"agree": 4, "disagree": 0}, "on_each_pair's_order": {"agree": 6, "disagree": 0}}, "HSE06 against r²SCAN": {"on_each_member's_sign": {"agree": 4, "disagree": 0}, "on_each_pair's_order": {"agree": 6, "disagree": 0}, "mean_difference": -0.035, "mean_absolute_difference_as_percent_of_the_mean_size": 3.7, "mean_absolute_difference_in_changes_between_members_as_percent_of_their_mean_size": 7.9}, "PBEsol against r²SCAN": {"on_each_member's_sign": {"agree": 4, "disagree": 0}, "on_each_pair's_order": {"agree": 6, "disagree": 0}, "mean_difference": -0.0725, "mean_absolute_difference_as_percent_of_the_mean_size": 6.7, "mean_absolute_difference_in_changes_between_members_as_percent_of_their_mean_size": 11.2}}}, {"quantity": "Cl 2p3/2 binding energy from the clean face's vacuum level, in eV", "methods_and_checks": ["Plane-wave PAW DFT in VASP 6.6.1, as the difference of total energies with and without a core hole, corrected on a surface for the hole's periodic images. Each functional takes the same structure, which r²SCAN+rVV10 in our DFT code relaxed, mostly from a learned potential's proposal. Each element's binding energies are tied to one measured line, so the functionals' agreement on their size shows little, and it's their changes between members that test them. The runs have a frozen core, and on our test molecules r²SCAN's 2p shifts of Al, Si, P and S were on average 6 to 7% larger than all-electron PySCF's, by up to 0.6 eV, and some metals' were off by as large a share or more. A small shift whose initial- and final-state parts nearly cancel can be off by a larger one. A member with unlike atoms of an element gives the sort that its note names. Unless the quantity names an element, that atom can be of another element from one member to the next, as the one that binds comes first. Outside metals each face has its own zero, its vacuum level, so a change of binding energy between faces includes that of their potentials, and spectra wouldn't show it as it stands. Members can differ in their site and coverage, and their own records have the known errors."], "members": [{"member": "bare diamond(100), with symmetric dimers (2×1)", "note": "2p3/2 of Cl in CH2AlCl, bonded to Al; its sort is unchecked against measurements", "r²SCAN": 205.26, "HSE06": 205.25, "PBEsol": 205.2}, {"member": "bare Si(100), with buckled dimers (p(2×2))", "note": "2p3/2 of Cl in CH3AlCl, bonded to Al; its sort is unchecked against measurements", "r²SCAN": 203.36, "HSE06": 203.29, "PBEsol": 203.37}, {"member": "bare Si₀.₅Ge₀.₅(100), with buckled dimers (p(2×2))", "note": "2p3/2 of Cl in CH3AlCl, bonded to Al, and to Si of the surface; its sort is unchecked against measurements", "r²SCAN": 204.96, "HSE06": 204.9, "PBEsol": 204.81}, {"member": "bare Ge(100), with buckled dimers (p(2×2))", "note": "2p3/2 of Cl in CH3AlCl, bonded to Al; its sort is unchecked against measurements", "r²SCAN": 203.26, "HSE06": 203.17, "PBEsol": 203.25}], "agreement": {"margin": 0.1, "all methods": {"on_each_member's_sign": {"agree": 4, "disagree": 0}, "on_each_pair's_order": {"agree": 5, "disagree": 0, "too_close_to_tell": 1}}, "HSE06 against r²SCAN": {"on_each_member's_sign": {"agree": 4, "disagree": 0}, "on_each_pair's_order": {"agree": 5, "disagree": 0, "too_close_to_tell": 1}, "mean_difference": -0.0575, "mean_absolute_difference_as_percent_of_the_mean_size": 0.0, "mean_absolute_difference_in_changes_between_members_as_percent_of_their_mean_size": 3.3}, "PBEsol against r²SCAN": {"on_each_member's_sign": {"agree": 4, "disagree": 0}, "on_each_pair's_order": {"agree": 5, "disagree": 0, "too_close_to_tell": 1}, "mean_difference": -0.0525, "mean_absolute_difference_as_percent_of_the_mean_size": 0.0, "mean_absolute_difference_in_changes_between_members_as_percent_of_their_mean_size": 7.0}}}, {"quantity": "shift from free AlMe2Cl's Cl bonded to Al, in eV", "methods_and_checks": ["Plane-wave PAW DFT in VASP 6.6.1, as the difference of total energies with and without a core hole, corrected on a surface for the hole's periodic images. Each functional takes the same structure, which r²SCAN+rVV10 in our DFT code relaxed, mostly from a learned potential's proposal. Each element's binding energies are tied to one measured line, so the functionals' agreement on their size shows little, and it's their changes between members that test them. The runs have a frozen core, and on our test molecules r²SCAN's 2p shifts of Al, Si, P and S were on average 6 to 7% larger than all-electron PySCF's, by up to 0.6 eV, and some metals' were off by as large a share or more. A small shift whose initial- and final-state parts nearly cancel can be off by a larger one. A member with unlike atoms of an element gives the sort that its note names. Unless the quantity names an element, that atom can be of another element from one member to the next, as the one that binds comes first. Outside metals each face has its own zero, its vacuum level, so a change of binding energy between faces includes that of their potentials, and spectra wouldn't show it as it stands. Members can differ in their site and coverage, and their own records have the known errors."], "members": [{"member": "bare diamond(100), with symmetric dimers (2×1)", "note": "2p3/2 of Cl in CH2AlCl, bonded to Al; counted from free AlMe2Cl's Cl bonded to Al; its sort is unchecked against measurements", "r²SCAN": -0.09, "HSE06": -0.08, "PBEsol": -0.17}, {"member": "bare Si(100), with buckled dimers (p(2×2))", "note": "2p3/2 of Cl in CH3AlCl, bonded to Al; counted from free AlMe2Cl's Cl bonded to Al; its sort is unchecked against measurements", "r²SCAN": -1.99, "HSE06": -2.04, "PBEsol": -2.0}, {"member": "bare Si₀.₅Ge₀.₅(100), with buckled dimers (p(2×2))", "note": "2p3/2 of Cl in CH3AlCl, bonded to Al, and to Si of the surface; counted from free AlMe2Cl's Cl bonded to Al; its sort is unchecked against measurements", "r²SCAN": -0.39, "HSE06": -0.42, "PBEsol": -0.55}, {"member": "bare Ge(100), with buckled dimers (p(2×2))", "note": "2p3/2 of Cl in CH3AlCl, bonded to Al; counted from free AlMe2Cl's Cl bonded to Al; its sort is unchecked against measurements", "r²SCAN": -2.09, "HSE06": -2.15, "PBEsol": -2.11}], "agreement": {"margin": 0.1, "all methods": {"on_each_member's_sign": {"agree": 3, "disagree": 0, "too_close_to_tell": 1}, "on_each_pair's_order": {"agree": 5, "disagree": 0, "too_close_to_tell": 1}}, "HSE06 against r²SCAN": {"on_each_member's_sign": {"agree": 3, "disagree": 0, "too_close_to_tell": 1}, "on_each_pair's_order": {"agree": 5, "disagree": 0, "too_close_to_tell": 1}, "mean_difference": -0.0325, "mean_absolute_difference_as_percent_of_the_mean_size": 3.3, "mean_absolute_difference_in_changes_between_members_as_percent_of_their_mean_size": 3.0}, "PBEsol against r²SCAN": {"on_each_member's_sign": {"agree": 3, "disagree": 0, "too_close_to_tell": 1}, "on_each_pair's_order": {"agree": 5, "disagree": 0, "too_close_to_tell": 1}, "mean_difference": -0.0675, "mean_absolute_difference_as_percent_of_the_mean_size": 5.9, "mean_absolute_difference_in_changes_between_members_as_percent_of_their_mean_size": 6.7}}}, {"quantity": "shift from the substrate's own line, of a surface atom that the species has changed, in eV", "methods_and_checks": ["Plane-wave PAW DFT in VASP 6.6.1, as the difference of total energies with and without a core hole, corrected on a surface for the hole's periodic images. Each functional takes the same structure, which r²SCAN+rVV10 in our DFT code relaxed, mostly from a learned potential's proposal. Each element's binding energies are tied to one measured line, so the functionals' agreement on their size shows little, and it's their changes between members that test them. The runs have a frozen core, and on our test molecules r²SCAN's 2p shifts of Al, Si, P and S were on average 6 to 7% larger than all-electron PySCF's, by up to 0.6 eV, and some metals' were off by as large a share or more. A small shift whose initial- and final-state parts nearly cancel can be off by a larger one. A member with unlike atoms of an element gives the sort that its note names. Unless the quantity names an element, that atom can be of another element from one member to the next, as the one that binds comes first. Outside metals each face has its own zero, its vacuum level, so a change of binding energy between faces includes that of their potentials, and spectra wouldn't show it as it stands. Members can differ in their site and coverage, and their own records have the known errors."], "members": [{"member": "bare diamond(100), with symmetric dimers (2×1)", "note": "1s of surface C bonded to 3 C, and to C of the species; its sort is unchecked against measurements", "r²SCAN": -0.34, "HSE06": -0.29, "PBEsol": -0.33}, {"member": "bare Si(100), with buckled dimers (p(2×2))", "note": "2p3/2 of surface Si bonded to 3 Si, and to C of the species; its sort is unchecked against measurements", "r²SCAN": 0.2, "HSE06": 0.2, "PBEsol": 0.17}, {"member": "bare Si₀.₅Ge₀.₅(100), with buckled dimers (p(2×2))", "note": "2p3/2 of surface Si bonded to Si and 2 Ge, and to C of the species; its sort is unchecked against measurements", "r²SCAN": 0.22, "HSE06": 0.24, "PBEsol": 0.19}, {"member": "bare Ge(100), with buckled dimers (p(2×2))", "note": "3d5/2 of surface Ge bonded to 3 Ge, and to C of the species; its sort is unchecked against measurements", "r²SCAN": 0.03, "HSE06": 0.05, "PBEsol": 0.02}], "agreement": {"margin": 0.1, "all methods": {"on_each_member's_sign": {"agree": 3, "disagree": 0, "too_close_to_tell": 1}, "on_each_pair's_order": {"agree": 5, "disagree": 0, "too_close_to_tell": 1}}, "HSE06 against r²SCAN": {"on_each_member's_sign": {"agree": 3, "disagree": 0, "too_close_to_tell": 1}, "on_each_pair's_order": {"agree": 5, "disagree": 0, "too_close_to_tell": 1}, "mean_difference": 0.0225, "mean_absolute_difference_as_percent_of_the_mean_size": 11.4, "mean_absolute_difference_in_changes_between_members_as_percent_of_their_mean_size": 8.1}, "PBEsol against r²SCAN": {"on_each_member's_sign": {"agree": 3, "disagree": 0, "too_close_to_tell": 1}, "on_each_pair's_order": {"agree": 5, "disagree": 0, "too_close_to_tell": 1}, "mean_difference": -0.015, "mean_absolute_difference_as_percent_of_the_mean_size": 10.1, "mean_absolute_difference_in_changes_between_members_as_percent_of_their_mean_size": 7.6}}}]}